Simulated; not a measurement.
{"material": "monolayer WSi₂N₄ on Ag(110)", "family": "contacts to monolayer semiconductors", "design": {"channel": "WSi2N4", "contact": "Ag", "face": "(110)"}, "system": "monolayer WSi₂N₄ on Ag(110)", "channel": "WSi₂N₄", "contact": "Ag", "contact_structure": "fcc", "contact_face": "(110)", "method": "One unstrained sheet on a slab of the contact, relaxed in r²SCAN+rVV10 by our DFT code, with 0.1 eV of Gaussian smearing, from a structure that the learned potential PET-MAD had chosen and relaxed. The free sheet's HSE06 band edges, with spin–orbit shifts from r²SCAN in VASP, are placed by the electrostatic potential at the sheet's innermost atoms. The values are the cells' weighted mean.", "check_against_measurements": {"summary": "Against published spectra of 18 monolayers on clean conductors (such as those of Bruix et al.), hole barriers were 0.20 eV off (root mean square, and 0.64 at worst), and the change from one channel to another 0.13 eV off, while three monolayer transistors' electron barriers (Xing et al. and Liu et al.) were 0.16 to 0.63 eV under the calculated ones. The change from one contact to another is much less sure: in those spectra it was 0.23 eV off, no better than predicting no change (0.20), and in devices, mostly of thicker flakes that were calculated as one sheet, it was 0.34 eV off against 0.42, a gain that rests on one laboratory's series, with only 5 of 14 large calculated changes measured at half their size or more. One more measured contact gave no result, as its relaxation didn't settle. A later comparison, with one spectrum each of MoSSe, WSSe, PtTe₂, phosphorene, arsenene and PbI₂ (such as that of Sakano et al.), was worse: their hole barriers were 0.38 eV off (0.73 for phosphorene), and a change of channel 0.41 eV, against 0.73 for predicting none. Beyond those, only the dichalcogenides of Mo and W, PtSe₂, InSe and GaSe were compared. The other properties, the metallic compounds and most of the other contacts weren't.", "properties": {"electron barrier": {"bar": "missed, with an error of 0.23 eV in a change of contact in spectra, against 0.20 for predicting no change, though it met the bar in devices and, over all the spectra, for a change of channel", "least_change_taken_as_resolved": "0.45 eV"}, "hole barrier": {"bar": "missed, with an error of 0.23 eV in a change of contact in spectra, against 0.20 for predicting no change, though it met the bar in devices and, over all the spectra, for a change of channel", "least_change_taken_as_resolved": "0.45 eV"}}, "failed": {"a barrier's change between two contacts, against spectra": "an error in a change of 0.23 eV, against a bar of 0.40 and 0.20 for predicting no change, though it beat that against devices"}}, "limits": "This is an ideal, clean and static contact to an undoped sheet, unlike a metal that is evaporated straight onto one. The free sheet's edges are moved rigidly, which leaves out the contact's screening of the gap and the mixing of their states. Barriers read from transistors can be far lower. Only pure Fe, Co and Ni have spin, and no charge density wave is looked for, though a contact's free top layer can relax into one. The sheet can shift one thin slab's work function by up to about 0.3 eV.", "definitions": "The electron barrier is the sheet's conduction edge less the Fermi level, and the hole barrier the Fermi level less its valence edge. The spacing is between the two facing planes of atoms. The work of separation parts the two without letting either relax.", "free_sheet": {"structure": "MoSi₂N₄ type (α₁)", "lattice_A": [2.892, 2.892], "ionisation_energy_eV": 5.548, "electron_affinity_eV": 2.854}, "values": {"electron_barrier_eV": 0.525, "hole_barrier_eV": 2.169, "work_function_of_slab_underside_eV": 4.196, "vacuum_level_change_on_adding_sheet_eV": -0.809, "rigid_work_of_separation_J_per_m2": 0.422, "spacing_between_outer_planes_A": 2.919}, "cells": [{"contact_thickness": "6 planes", "contact_strains": [0.0033, -0.017], "area_A2": 57.94, "weight": 0.5, "values": {"electron_barrier_eV": 0.532, "hole_barrier_eV": 2.162, "work_function_of_slab_underside_eV": 4.197, "vacuum_level_change_on_adding_sheet_eV": -0.804, "rigid_work_of_separation_J_per_m2": 0.414, "spacing_between_outer_planes_A": 2.927}, "largest_force_eV_per_A": 0.013, "structure_from_learned_potential": {"cell_A": [[2.892, 0.0, 0.0], [0.0, 20.035, 0.0], [0.0, 0.0, 30.9]], "symbols": ["W", "N", "Si", "N", "N", "Si", "N", "W", "N", "Si", "N", "N", "Si", "N", "W", "N", "Si", "N", "N", "Si", "N", "W", "N", "Si", "N", "N", "Si", "N", "W", "N", "Si", "N", "N", "Si", "N", "W", "N", "Si", "N", "N", "Si", "N", "W", "N", "Si", "N", "N", "Si", "N", "W", "N", "Si", "N", "N", "Si", "N", "Ag", "Ag", "Ag", "Ag", "Ag", "Ag", "Ag", "Ag", "Ag", "Ag", "Ag", "Ag", "Ag", "Ag", "Ag", "Ag", "Ag", "Ag", "Ag", "Ag", "Ag", "Ag", "Ag", "Ag", "Ag", "Ag", "Ag", "Ag", "Ag", "Ag"], "positions_A": [[1.759, 7.683, 20.398], [1.758, 9.353, 21.664], [1.759, 9.35, 23.392], [3.205, 8.516, 23.898], [1.758, 9.349, 19.116], [1.758, 9.353, 17.404], [3.202, 8.511, 16.875], [3.205, 10.186, 20.395], [3.206, 11.855, 21.666], [3.205, 11.854, 23.393], [4.652, 11.02, 23.9], [3.208, 11.856, 19.127], [3.211, 11.856, 17.418], [4.658, 11.024, 16.894], [1.761, 12.692, 20.398], [1.76, 14.361, 21.663], [1.76, 14.359, 23.391], [3.206, 13.525, 23.898], [1.761, 14.361, 19.118], [1.765, 14.354, 17.404], [3.209, 13.52, 16.886], [3.208, 15.196, 20.394], [3.207, 16.866, 21.663], [3.206, 16.864, 23.391], [4.652, 16.029, 23.898], [3.21, 16.865, 19.118], [3.214, 16.871, 17.408], [4.662, 16.029, 16.878], [1.762, 17.701, 20.395], [1.76, 19.37, 21.664], [1.759, 19.368, 23.392], [3.206, 18.534, 23.899], [1.76, 19.371, 19.125], [1.759, 19.368, 17.416], [3.205, 18.54, 16.893], [3.206, 20.206, 20.396], [3.205, 21.875, 21.663], [3.205, 21.872, 23.391], [4.651, 21.038, 23.898], [3.206, 21.878, 19.116], [3.205, 21.871, 17.404], [4.653, 21.036, 16.888], [1.759, 22.709, 20.394], [1.758, 24.378, 21.664], [1.758, 24.376, 23.392], [3.205, 23.542, 23.898], [1.756, 24.375, 19.12], [1.754, 24.386, 17.411], [3.199, 23.547, 16.876], [3.204, 25.213, 20.396], [3.204, 26.882, 21.666], [3.204, 26.88, 23.394], [4.651, 26.046, 23.9], [3.204, 26.887, 19.126], [3.203, 26.875, 17.418], [4.649, 26.05, 16.902], [-0.075, 16.012, 14.243], [-0.035, 12.041, 14.228], [0.042, 8.04, 14.249], [0.057, 3.98, 14.254], [-0.0, 0.003, 14.244], [1.422, 18.027, 12.864], [1.41, 14.03, 12.842], [1.449, 10.027, 12.852], [1.48, 6.01, 12.874], [1.464, 1.998, 12.848], [2.892, 0.0, 11.357], [2.892, 16.028, 11.357], [2.892, 12.021, 11.357], [2.892, 8.014, 11.357], [2.892, 4.007, 11.357], [1.446, 2.003, 9.886], [1.446, 18.032, 9.886], [1.446, 14.025, 9.886], [1.446, 10.018, 9.886], [1.446, 6.011, 9.886], [2.892, 4.007, 8.368], [2.892, 0.0, 8.368], [2.892, 16.028, 8.368], [2.892, 12.021, 8.368], [2.892, 8.014, 8.368], [1.446, 6.011, 7.0], [1.446, 2.003, 7.0], [1.446, 18.032, 7.0], [1.446, 14.025, 7.0], [1.446, 10.018, 7.0]]}, "structure_after_dft": {"cell_A": [[2.892, 0.0, 0.0], [0.0, 20.035, 0.0], [0.0, 0.0, 30.9]], "symbols": ["W", "N", "Si", "N", "N", "Si", "N", "W", "N", "Si", "N", "N", "Si", "N", "W", "N", "Si", "N", "N", "Si", "N", "W", "N", "Si", "N", "N", "Si", "N", "W", "N", "Si", "N", "N", "Si", "N", "W", "N", "Si", "N", "N", "Si", "N", "W", "N", "Si", "N", "N", "Si", "N", "W", "N", "Si", "N", "N", "Si", "N", "Ag", "Ag", "Ag", "Ag", "Ag", "Ag", "Ag", "Ag", "Ag", "Ag", "Ag", "Ag", "Ag", "Ag", "Ag", "Ag", "Ag", "Ag", "Ag", "Ag", "Ag", "Ag", "Ag", "Ag", "Ag", "Ag", "Ag", "Ag", "Ag", "Ag"], "positions_A": [[1.744, 7.661, 20.453], [1.744, 9.331, 21.703], [1.745, 9.331, 23.438], [3.191, 8.496, 23.932], [1.744, 9.328, 19.199], [1.743, 9.332, 17.465], [3.188, 8.494, 16.97], [3.19, 10.165, 20.452], [3.191, 11.834, 21.705], [3.192, 11.835, 23.44], [4.637, 11.0, 23.933], [3.192, 11.836, 19.204], [3.193, 11.835, 17.472], [4.639, 11.001, 16.985], [1.746, 12.67, 20.455], [1.746, 14.34, 21.706], [1.746, 14.34, 23.441], [3.192, 13.504, 23.934], [1.746, 14.34, 19.204], [1.747, 14.338, 17.47], [3.192, 13.504, 16.984], [3.192, 15.175, 20.455], [3.193, 16.845, 21.707], [3.192, 16.844, 23.441], [4.638, 16.009, 23.935], [3.193, 16.844, 19.204], [3.195, 16.847, 17.471], [4.642, 16.009, 16.981], [1.747, 17.679, 20.455], [1.746, 19.35, 21.706], [1.746, 19.349, 23.44], [3.192, 18.514, 23.934], [1.746, 19.349, 19.205], [1.746, 19.348, 17.472], [3.192, 18.515, 16.985], [3.192, 20.184, 20.455], [3.191, 21.854, 21.705], [3.191, 21.854, 23.439], [4.637, 21.019, 23.933], [3.192, 21.854, 19.201], [3.191, 21.852, 17.467], [4.638, 21.018, 16.982], [1.745, 22.688, 20.453], [1.744, 24.358, 21.703], [1.745, 24.358, 23.438], [3.191, 23.524, 23.932], [1.744, 24.356, 19.2], [1.742, 24.36, 17.467], [3.187, 23.524, 16.972], [3.19, 25.192, 20.452], [3.19, 26.861, 21.704], [3.191, 26.862, 23.438], [4.637, 26.028, 23.932], [3.19, 26.864, 19.202], [3.189, 26.858, 17.468], [4.635, 26.027, 16.984], [-0.041, 16.026, 14.044], [-0.017, 12.025, 14.046], [0.025, 8.031, 14.063], [0.03, 3.991, 14.064], [-0.01, -0.002, 14.049], [1.428, 18.032, 12.709], [1.426, 14.024, 12.705], [1.448, 10.02, 12.705], [1.465, 6.011, 12.728], [1.453, 2.001, 12.705], [2.892, 0.0, 11.195], [2.892, 16.028, 11.195], [2.892, 12.021, 11.195], [2.892, 8.014, 11.195], [2.892, 4.007, 11.195], [1.446, 2.003, 9.773], [1.446, 18.032, 9.773], [1.446, 14.025, 9.773], [1.446, 10.018, 9.773], [1.446, 6.011, 9.773], [2.892, 4.007, 8.256], [2.892, 0.0, 8.256], [2.892, 16.028, 8.256], [2.892, 12.021, 8.256], [2.892, 8.014, 8.256], [1.446, 6.011, 6.912], [1.446, 2.003, 6.912], [1.446, 18.032, 6.912], [1.446, 14.025, 6.912], [1.446, 10.018, 6.912]]}}, {"contact_thickness": "7 planes", "contact_strains": [0.0033, -0.017], "area_A2": 57.94, "weight": 0.5, "values": {"electron_barrier_eV": 0.518, "hole_barrier_eV": 2.176, "work_function_of_slab_underside_eV": 4.195, "vacuum_level_change_on_adding_sheet_eV": -0.814, "rigid_work_of_separation_J_per_m2": 0.43, "spacing_between_outer_planes_A": 2.91}, "largest_force_eV_per_A": 0.011, "structure_from_learned_potential": {"cell_A": [[2.892, 0.0, 0.0], [0.0, 20.035, 0.0], [0.0, 0.0, 32.366]], "symbols": ["W", "N", "Si", "N", "N", "Si", "N", "W", "N", "Si", "N", "N", "Si", "N", "W", "N", "Si", "N", "N", "Si", "N", "W", "N", "Si", "N", "N", "Si", "N", "W", "N", "Si", "N", "N", "Si", "N", "W", "N", "Si", "N", "N", "Si", "N", "W", "N", "Si", "N", "N", "Si", "N", "W", "N", "Si", "N", "N", "Si", "N", "Ag", "Ag", "Ag", "Ag", "Ag", "Ag", "Ag", "Ag", "Ag", "Ag", "Ag", "Ag", "Ag", "Ag", "Ag", "Ag", "Ag", "Ag", "Ag", "Ag", "Ag", "Ag", "Ag", "Ag", "Ag", "Ag", "Ag", "Ag", "Ag", "Ag", "Ag", "Ag", "Ag", "Ag", "Ag"], "positions_A": [[1.76, 7.683, 21.864], [1.76, 9.354, 23.129], [1.76, 9.351, 24.857], [3.207, 8.517, 25.364], [1.759, 9.349, 20.581], [1.76, 9.353, 18.87], [3.204, 8.512, 18.34], [3.207, 10.187, 21.86], [3.207, 11.856, 23.131], [3.207, 11.855, 24.859], [4.653, 11.021, 25.366], [3.209, 11.857, 20.592], [3.213, 11.856, 18.884], [4.659, 11.024, 18.359], [1.763, 12.692, 21.863], [1.762, 14.362, 23.129], [1.761, 14.36, 24.857], [3.208, 13.526, 25.364], [1.762, 14.362, 20.583], [1.766, 14.354, 18.87], [3.211, 13.521, 18.351], [3.209, 15.196, 21.859], [3.208, 16.866, 23.129], [3.207, 16.864, 24.857], [4.654, 16.03, 25.364], [3.212, 16.866, 20.584], [3.215, 16.871, 18.874], [4.663, 16.03, 18.343], [1.764, 17.702, 21.861], [1.761, 19.371, 23.13], [1.761, 19.368, 24.858], [3.207, 18.534, 25.365], [1.761, 19.371, 20.59], [1.761, 19.369, 18.882], [3.207, 18.541, 18.358], [3.208, 20.206, 21.861], [3.206, 21.876, 23.129], [3.206, 21.873, 24.856], [4.653, 21.039, 25.364], [3.208, 21.878, 20.582], [3.207, 21.872, 18.87], [4.654, 21.037, 18.354], [1.761, 22.71, 21.86], [1.759, 24.379, 23.129], [1.76, 24.377, 24.857], [3.206, 23.543, 25.364], [1.758, 24.376, 20.585], [1.755, 24.386, 18.877], [3.201, 23.548, 18.342], [3.205, 25.214, 21.861], [3.205, 26.882, 23.132], [3.206, 26.881, 24.859], [4.652, 26.047, 25.366], [3.206, 26.887, 20.591], [3.205, 26.876, 18.883], [4.651, 26.051, 18.367], [-0.075, 16.012, 15.712], [-0.035, 12.041, 15.699], [0.043, 8.042, 15.719], [0.058, 3.978, 15.723], [0.0, 0.002, 15.714], [1.422, 18.027, 14.334], [1.41, 14.03, 14.312], [1.449, 10.028, 14.32], [1.48, 6.01, 14.346], [1.464, 1.996, 14.316], [2.892, 0.0, 12.834], [2.892, 16.028, 12.834], [2.892, 12.021, 12.834], [2.892, 8.014, 12.834], [2.892, 4.007, 12.834], [1.446, 2.003, 11.345], [1.446, 18.032, 11.345], [1.446, 14.025, 11.345], [1.446, 10.018, 11.345], [1.446, 6.011, 11.345], [2.892, 4.007, 9.888], [2.892, 0.0, 9.888], [2.892, 16.028, 9.888], [2.892, 12.021, 9.888], [2.892, 8.014, 9.888], [1.446, 6.011, 8.359], [1.446, 2.003, 8.359], [1.446, 18.032, 8.359], [1.446, 14.025, 8.359], [1.446, 10.018, 8.359], [2.892, 8.014, 7.0], [2.892, 4.007, 7.0], [2.892, 0.0, 7.0], [2.892, 16.028, 7.0], [2.892, 12.021, 7.0]]}, "structure_after_dft": {"cell_A": [[2.892, 0.0, 0.0], [0.0, 20.035, 0.0], [0.0, 0.0, 32.366]], "symbols": ["W", "N", "Si", "N", "N", "Si", "N", "W", "N", "Si", "N", "N", "Si", "N", "W", "N", "Si", "N", "N", "Si", "N", "W", "N", "Si", "N", "N", "Si", "N", "W", "N", "Si", "N", "N", "Si", "N", "W", "N", "Si", "N", "N", "Si", "N", "W", "N", "Si", "N", "N", "Si", "N", "W", "N", "Si", "N", "N", "Si", "N", "Ag", "Ag", "Ag", "Ag", "Ag", "Ag", "Ag", "Ag", "Ag", "Ag", "Ag", "Ag", "Ag", "Ag", "Ag", "Ag", "Ag", "Ag", "Ag", "Ag", "Ag", "Ag", "Ag", "Ag", "Ag", "Ag", "Ag", "Ag", "Ag", "Ag", "Ag", "Ag", "Ag", "Ag", "Ag"], "positions_A": [[1.746, 7.661, 21.918], [1.746, 9.331, 23.168], [1.746, 9.331, 24.902], [3.192, 8.496, 25.396], [1.745, 9.329, 20.664], [1.744, 9.332, 18.93], [3.189, 8.494, 18.436], [3.192, 10.165, 21.917], [3.193, 11.834, 23.17], [3.193, 11.835, 24.903], [4.639, 11.0, 25.397], [3.193, 11.836, 20.67], [3.195, 11.836, 18.937], [4.641, 11.001, 18.45], [1.747, 12.67, 21.92], [1.748, 14.34, 23.17], [1.747, 14.34, 24.904], [3.193, 13.505, 25.398], [1.748, 14.34, 20.668], [1.749, 14.338, 18.934], [3.194, 13.504, 18.448], [3.194, 15.175, 21.92], [3.194, 16.845, 23.17], [3.194, 16.844, 24.904], [4.639, 16.01, 25.398], [3.195, 16.844, 20.668], [3.197, 16.848, 18.936], [4.644, 16.01, 18.446], [1.748, 17.68, 21.92], [1.748, 19.35, 23.17], [1.747, 19.349, 24.904], [3.193, 18.514, 25.398], [1.748, 19.35, 20.67], [1.747, 19.348, 18.936], [3.193, 18.516, 18.45], [3.193, 20.184, 21.919], [3.193, 21.854, 23.169], [3.193, 21.854, 24.903], [4.639, 21.019, 25.397], [3.193, 21.855, 20.666], [3.193, 21.853, 18.932], [4.64, 21.018, 18.447], [1.747, 22.688, 21.918], [1.746, 24.358, 23.168], [1.746, 24.358, 24.902], [3.192, 23.524, 25.396], [1.745, 24.356, 20.665], [1.743, 24.361, 18.933], [3.189, 23.524, 18.438], [3.192, 25.192, 21.917], [3.192, 26.862, 23.168], [3.192, 26.862, 24.902], [4.638, 26.028, 25.396], [3.191, 26.864, 20.667], [3.191, 26.858, 18.934], [4.637, 26.027, 18.45], [-0.043, 16.025, 15.526], [-0.018, 12.025, 15.529], [0.026, 8.03, 15.546], [0.031, 3.991, 15.547], [-0.01, -0.002, 15.531], [1.428, 18.032, 14.184], [1.426, 14.024, 14.181], [1.448, 10.02, 14.182], [1.465, 6.01, 14.204], [1.453, 2.001, 14.182], [2.892, 0.0, 12.691], [2.892, 16.028, 12.691], [2.892, 12.021, 12.691], [2.892, 8.014, 12.691], [2.892, 4.007, 12.691], [1.446, 2.003, 11.241], [1.446, 18.032, 11.241], [1.446, 14.025, 11.241], [1.446, 10.018, 11.241], [1.446, 6.011, 11.241], [2.892, 4.007, 9.798], [2.892, 0.0, 9.798], [2.892, 16.028, 9.798], [2.892, 12.021, 9.798], [2.892, 8.014, 9.798], [1.446, 6.011, 8.297], [1.446, 2.003, 8.297], [1.446, 18.032, 8.297], [1.446, 14.025, 8.297], [1.446, 10.018, 8.297], [2.892, 8.014, 6.946], [2.892, 4.007, 6.946], [2.892, 0.0, 6.946], [2.892, 16.028, 6.946], [2.892, 12.021, 6.946]]}}], "run_times": ["starting structure from the learned potential PET-MAD, 2 runs (86 to 91 atoms): 45 to 54 s each on 16 vCPUs (Intel Xeon).", "r²SCAN+rVV10 relaxation in our DFT code, 2 runs (86 to 91 atoms): 874 to 1,159 s each on 16 vCPUs (AMD EPYC).", "r²SCAN+rVV10 single point in our DFT code, 2 runs (86 to 91 atoms): 149 to 150 s each on 60 vCPUs (AMD EPYC).", "r²SCAN+rVV10 single points on the whole and its two parts in our DFT code, 2 runs (86 to 91 atoms): 288 to 349 s each on 16 vCPUs (AMD EPYC)."]}